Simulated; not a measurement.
{"formula": "MnTe", "space_group": "Fm-3m", "property": "effective masses", "method": {"name": "r²SCAN+rVV10 without spin–orbit coupling or phonons, as the bare bands' conductivity masses, averaged over each edge's carriers at 300 K", "program": "The DFT code and BoltzTraP2 26.3.1", "known_error": "We have no test on magnets, whose masses depend strongly on the functional."}, "notes": ["The distance to the next band is the least at one k-point, among the states within 0.1 eV of the edge.", "The masses are averaged over magnetic domains.", "Spin–orbit coupling on its heavy atoms can change the masses markedly.", "Spin–orbit coupling splits a degenerate valence top, and in our tests on nine cubic crystals made the holes' density-of-states mass 1.8 times lighter.", "The moments are held in their order, which a real crystal may have lost at 300 K. Another order, even of nearly the same energy, can halve or double a heavy mass.", "The remaining notes are on the crystal's structure and ground state.", "A real form can lie above another if it is made at high pressure or temperature. DFT can also misrank two forms, as r²SCAN puts rutile above anatase, and hcp Co above bcc.", "Without a U, the gap in r²SCAN+rVV10 of a compound with moments on an open d shell can be several times too narrow.", "With spin–orbit coupling a gap in r²SCAN+rVV10 is usually too narrow, so it needn't be nearer the real one than the gap without.", "r²SCAN+rVV10 can choose the wrong magnetic order, or give one to a crystal that really has none."], "caution": "Some of these results are doubtful; see the notes after them.", "values": {"electron_mass_mₑ": 0.29, "electron_density_of_states_mass_mₑ": 0.67, "effective_density_of_conduction_states_at_300_K_per_cm3": 1.4e+19, "distance_to_the_next_conduction_band_of_its_spin_eV": 0.41, "hole_mass_mₑ": 0.28, "hole_density_of_states_mass_mₑ": 0.69, "effective_density_of_valence_states_at_300_K_per_cm3": 1.4e+19, "distance_to_the_next_valence_band_of_its_spin_eV": 0.0}, "measured": ["Measured on MnTe (hexagonal, P63/mmc): hole mass 0.3 m_e (single crystal, 6e+18 carriers per cm³, 100 K, p-type, from thermopower and resistivity).", "Measured on MnTe (hexagonal, P63/mmc): hole mass 0.47 m_e (5e+19 carriers per cm³, 77 to 240 K, p-type, from thermopower)."], "structure": {"cell": {"a": 5.793}, "sites": [["Mn", "4a", 0, 0, 0], ["Te", "4b", 0.5, 0.5, 0.5]], "relaxed_in": "r²SCAN+rVV10", "starting_structure": "a calculated one from the Materials Project"}, "ground_state": {"method": "r²SCAN+rVV10", "program": "dft", "energy_above_hull_meV_per_atom": 57, "magnetic_order": "antiferromagnetic"}, "notes_on_the_results": {"notes": ["Two bands of one spin meet at the valence top.", "The gap of these bands, 0.56 eV, is well under HSE06's, 0.94, so a light band's mass is probably too light.", "The real crystal may be a metal, without these band edges.", "The magnetic cell is twice as large as the crystal's primitive cell. That folds the bands, so the next band can be the same one, brought from another wavevector.", "The remaining notes are on the crystal's structure and ground state.", "The crystal lies 57 meV per atom above another structure of this formula, one from our own calculations in space group P4/nmm."]}, "run_times": {"this_property": ["r²SCAN+rVV10 single point with band energies (4 atoms, 500 k-points, bands at 58 k-points, spin-polarised): 8 s on 4 vCPUs (AMD EPYC).", "r²SCAN+rVV10 single point with band energies, 5 runs (4 atoms, 500 k-points, spin-polarised): from 7 s (bands at 254 k-points) to 10 s (bands at 252 k-points) on 16 vCPUs (AMD EPYC), summing to 40 s.", "BoltzTraP2, band interpolation and Boltzmann transport (4 atoms, 6 bands, 741 irreducible k-points): 34 s on 4 vCPUs (AMD EPYC).", "Together these used 13 vCPU-minutes."]}}